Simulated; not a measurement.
{"subject": "Diffusion of one Ag adatom on Ru(0001), with a full layer of H in fcc hollows", "series": ["Adatoms on Ru(0001), with a full layer of H in fcc hollows, in which the adatom changes"], "substrate": "The cell has Ru₆₄H₁₆ and one adatom, in 10.79 × 10.79 Å at 120°, and is 22.9 Å high. The slab was cut from the bulk crystal, with 4 atomic layers. The lowest 2 are held at the bulk's places. Its lattice constants are r²SCAN+rVV10's. The clean slab was relaxed in each semilocal method, also from one random shake, which found nothing lower by over 0.02 eV.", "method": {"r²SCAN+rVV10": "Plane-wave PAW in the DFT code, with a cutoff of 510 eV (the middle of a smooth one), 3 × 3 k-points centred on Γ, Gaussian smearing of 0.15 eV extrapolated to zero, and a dipole correction. Sites and saddles were run without spin, unless a test of each found a lower magnetic state. Each site and saddle is converged to 0.03 eV/Å on DFT's own forces, and each saddle's DFT curvature along its path is negative or nearly zero, unless a doubt says otherwise. Forces had an SCF tolerance of 1e-6 eV an atom, which is looser than the default. Each energy had the default, and the program's search for lower electronic states.", "rev-vdW-DF2": "Converged in the same way in the same cell, with a cutoff of 510 eV. Its points began at r²SCAN+rVV10's, and it had no search of its own for other sites or paths.", "RPBE": "Converged in the same way in the same cell, with a cutoff of 510 eV. Its points began at r²SCAN+rVV10's, and it had no search of its own for other sites or paths.", "search": "The learned potential PET-MAD-S v1.6.0 and then PET-OMat-S v1.0.0, corrected to this case's 12 r²SCAN+rVV10 points, proposed the structures. From 6 unlike places it found 1 site and traced 2 paths between sites. Exchange with the surface's atoms isn't covered. Every energy here is DFT's, but which sites a saddle joins, and the stability of each point in other directions, rest on that corrected potential.", "left_out": "The energies have no zero-point or thermal part, and no spin–orbit coupling. The cell is neutral, and the surface has no defects but those named."}, "known_errors": ["Against 87 measured barriers on flat faces, mostly of metals, r²SCAN+rVV10's median error is 26% (0.08 eV), more often too high than too low, which misses our mark of 20%. Between cases that share an adatom or a substrate and differ by over 0.1 eV, it has the right order in 169 of 186 pairs, with a mean error of 47% of the mean difference. The measurements have errors too, and those of different laboratories sometimes differ severalfold. Only 9 of them aren't on metals (Ge(001), Si(001), TiO2(110), graphene), and there the median error is 31% (0.09 eV), or 26% in PBEsol.", "Against 26 measured adsorption energies of metal atoms, nearly all on metals, r²SCAN+rVV10's median error is 26% (0.53 eV; always guessing the measured median gives 15%), and it binds too strongly in 21. That misses our mark of 10%.", "A harder search from other starts, begun on another potential, was made for 19 random cases of this sort (4 slower ones, on the less symmetric faces above all, had not ended, and may do worse). It changed 1 of 18 barriers by over 0.03 eV (+0.12 eV), and 3 more had a value in only one of the searches. Rearranged structures are only met by chance, and it met one over 0.1 eV below the usual search's lowest in 4 of those cases. In one its lowest site was 0.1 eV (3%) lower.", "Thicker or wider slabs of this sort weren't tried with an adatom."], "meanings": "An adsorption energy is from the clean slab and the free atom, and is negative where the atom binds. A barrier for hopping is the highest saddle on the lowest route that was found from the adatom's lowest site to a copy of it, less that site's energy. A structure counts as rearranged, and not as a site, if an atom of the slab has left its place, or if the adatom lies over 2 Å below where it would touch the slab from above (by covalent radii). Hydrogen isn't counted in that height, and at a site the hydrogens may have turned, and one may have left its atom, by up to 4.2 Å.", "energies_eV": {"barrier for hopping, in the easiest direction": {"r²SCAN+rVV10": 0.234, "rev-vdW-DF2": 0.194, "RPBE": 0.189}, "adsorption energy": {"r²SCAN+rVV10": -1.999, "rev-vdW-DF2": -1.719, "RPBE": -1.113}}, "agreement_between_methods": ["The barrier for hopping spans 0.045 eV among these 3 methods, or 22% of their mean size.", "The adsorption energy spans 0.886 eV among these 3 methods, or 55% of their mean size.", "They agree on the sign of each energy that more than one of them gives."], "rates_per_second": {"about": "At 25, 100, 250 and 400 °C, for crossing one copy of that saddle from the site that its barrier counts from, by transition-state theory with no tunnelling or recrossing. Every method takes r²SCAN+rVV10's prefactors, which treat the adatom alone, on a held slab, as a quantum harmonic oscillator. The prefactors haven't been checked against measurements, and an error of 0.1 eV in a barrier changes a rate 49-fold at 25 °C and 5.6-fold at 400 °C.", "hopping, in the easiest direction": {"prefactor": "1.3e12, 1.3e12, 1.3e12, 1.3e12 (from vibrations of 1.8, 1.8 and 3.9 THz at the site, and 2.5 and 4.1 THz across the saddle)", "r²SCAN+rVV10": "1.4e8, 9.0e8, 7.2e9, 2.3e10", "rev-vdW-DF2": "6.8e8, 3.1e9, 1.8e10, 4.6e10", "RPBE": "8.3e8, 3.6e9, 2.0e10, 5.0e10", "fastest_over_slowest": "5.8, 4.1, 2.7, 2.2"}}, "routes_in_r²SCAN+rVV10": {"barrier for hopping, in the easiest direction": "Routes of this height span the whole plane. On the corrected potential one of them has 1 move, of 2.7 Å, and advances by (-1.4, 2.3) Å."}, "sites_and_saddles_in_r²SCAN+rVV10": {"lowest site": {"nearest_neighbours_A": "3 H at 2.10, 1 Ru at 2.82, 2 Ru at 2.83", "height_over_the_clean_slab's_outermost_atom_A": 1.32, "most_displaced_atom_of_the_slab": "H, by 0.10 Å", "adatom's_Bader_charge_e": 0.33, "adatom's_Hirshfeld_moment_muB": 0.0, "change_in_the_work_function_eV": -0.79, "atoms_around_the_adatom_A": "Ag 0.00 0.00 0.00; H 0.00 -1.65 -1.30; H -1.43 0.83 -1.30; H 1.43 0.83 -1.30; Ru -1.36 -0.79 -2.35; Ru 1.36 -0.79 -2.35; Ru 0.00 1.58 -2.35; H -2.69 -1.55 -1.31; H 0.00 3.11 -1.31; H 2.69 -1.55 -1.31; Ru -2.72 1.57 -2.36; Ru 0.00 -3.14 -2.36; Ru 2.72 1.57 -2.36"}, "saddle of the hop": {"energy_over_the_lowest_site_eV": 0.234, "nearest_neighbours_A": "1 H at 1.90, 1 H at 2.61, 1 H at 2.63, 1 Ru at 2.64, 1 Ru at 2.95, 1 Ru at 2.97", "height_over_the_clean_slab's_outermost_atom_A": 1.32, "most_displaced_atom_of_the_slab": "H, by 1.04 Å, with its neighbours 2 Ru at 1.81, 1 Ag at 1.90 Å", "adatom's_Bader_charge_e": 0.29, "adatom's_Hirshfeld_moment_muB": 0.0, "change_in_the_work_function_eV": -0.76, "adatom's_rough_share_of_the_motion_along_the_path": 0.98, "atoms_around_the_adatom_A": "Ag 0.00 0.00 0.00; H 0.03 1.53 -1.13; H -1.29 -1.84 -1.32; H 1.34 -1.84 -1.32; Ru 0.03 -1.09 -2.41; Ru -1.33 1.27 -2.31; Ru 1.38 1.27 -2.31; H -2.69 0.52 -1.29; H 2.73 0.52 -1.29; H -1.42 2.86 -1.33; H 1.47 2.86 -1.33; Ru -2.67 -1.05 -2.35; Ru 2.72 -1.05 -2.35"}}, "clean_surface": {"work_function_eV": {"r²SCAN+rVV10": 5.06, "rev-vdW-DF2": 5.17, "RPBE": 4.83}, "top_layer's_d_band_centre_from_the_Fermi_level_eV": {"r²SCAN+rVV10": {"Ru": -1.83}}}, "free_atom": {"moment_muB": {"r²SCAN+rVV10": 1.0, "rev-vdW-DF2": 1.0, "RPBE": 1.0}}, "run_times": ["r²SCAN+rVV10 relaxation of a clean slab (80 atoms): 441 s on 16 vCPUs (AMD EPYC).", "search for sites and paths on the learned potential PET-MAD-S v1.6.0 (81 atoms): 193 s on 8 vCPUs (Intel Xeon).", "r²SCAN+rVV10 single points that steer the search in the DFT code, 3 runs (81 atoms): 76 to 287 s each on 16 vCPUs (AMD EPYC, Intel Xeon, Intel Xeon 6975P-C).", "search for sites and paths on the learned potential PET-OMat-S v1.0.0, corrected to the DFT points so far, 3 runs (81 atoms): 91 to 164 s each on 8 vCPUs (AMD EPYC, Intel Xeon).", "r²SCAN+rVV10 points that settle a minimum, and its search for lower states, in the DFT code (81 atoms): 1,387 s on 16 vCPUs (Intel Xeon).", "r²SCAN+rVV10 points that settle a saddle, and its search for lower states, in the DFT code (81 atoms): 1,115 s on 16 vCPUs (Intel Xeon 6975P-C).", "r²SCAN+rVV10 single point of a clean slab, with the search for lower states, in the DFT code (80 atoms): 426 s on 16 vCPUs (AMD EPYC).", "r²SCAN+rVV10 states of a free atom in the DFT code (1 atoms): 31 s on 8 vCPUs (AMD EPYC).", "r²SCAN+rVV10 single points for the adatom's vibrations in the DFT code, 2 runs (81 atoms): 204 to 217 s each on 16 vCPUs (AMD EPYC).", "rev-vdW-DF2 relaxation of a clean slab, 2 runs (80 atoms): 35 to 281 s each on 16 vCPUs (AMD EPYC).", "rev-vdW-DF2 single point of a clean slab, with the search for lower states, in the DFT code (80 atoms): 289 s on 16 vCPUs (AMD EPYC).", "rev-vdW-DF2 states of a free atom in the DFT code (1 atoms): 23 s on 8 vCPUs (AMD EPYC).", "rev-vdW-DF2 points that settle a minimum, and its search for lower states, in the DFT code (81 atoms): 329 s on 16 vCPUs (AMD EPYC).", "rev-vdW-DF2 points that settle a saddle, and its search for lower states, in the DFT code (81 atoms): 872 s on 16 vCPUs (Intel Xeon 6975P-C).", "RPBE relaxation of a clean slab, 2 runs (80 atoms): 30 to 266 s each on 16 vCPUs (AMD EPYC).", "RPBE single point of a clean slab, with the search for lower states, in the DFT code (80 atoms): 233 s on 16 vCPUs (AMD EPYC).", "RPBE states of a free atom in the DFT code (1 atoms): 11 s on 8 vCPUs (AMD EPYC).", "RPBE points that settle a minimum, and its search for lower states, in the DFT code (81 atoms): 353 s on 16 vCPUs (Intel Xeon 6975P-C).", "RPBE points that settle a saddle, and its search for lower states, in the DFT code (81 atoms): 338 s on 16 vCPUs (AMD EPYC)."]}